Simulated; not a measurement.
{"subject": "A step of wet etching: the Si–Br bond of Si(SiH₃)₃–Br, attacked in water by HF, with 1 further water molecule", "context": "The cluster is a free molecule that stands for one site of silicon after a halogen's etch, with no lattice to hold it. The etchant is met in dilute HF. Clusters and etchants are crossed systematically, so this needn't be a workable etch, and one step's rate isn't a film's etch rate.", "cluster_smiles": "[SiH3][Si:1]([SiH3])([SiH3])[Br:2]", "etchant_smiles": "[FH:3]", "numbered_atoms": "1 is the centre, 2 leaves it, and 3 or an atom like it attacks. Protons on N, O, S and halogens are free to move, so the names are of the starting forms.", "total_charge": 0, "method": {"search": "A learned potential (OrbMol-v2), with a correction for the solvent that we fitted to DFT, searched at random for the complexes, intermediates and saddles, with protons passing directly or by way of the other molecules. It kept only paths on which the named etchant breaks the named bond, though a water may bind the centre too, and which leave the cluster's other bonds whole. So an attack by another of the molecules, on another bond or on a capping group may be faster. Most of that search ran on a quicker network that we taught to copy the potential, which then refined the lowest. All structures are closed shells, so no path by way of radicals, or of the solid's own electrons and holes, was searched.", "structures_and_vibrations": "B3LYP-D4 in PySCF, in a C-PCM continuum of water with SMD's radii (but at least 2 Å for metals), then converged the lowest candidates, followed each saddle downhill to both its ends by relaxations in short steps, and gave the vibrations, by differences of its forces. Its basis is def2-SVP on H to F, and def2-TZVP on heavier atoms without the main groups' f functions, with diffuse functions on N, chalcogens and halogens. Every structure, vibration and energy here is from DFT or beyond. ", "energies": "Final energies are single points by PySCF, in the def2-TZVPD basis with density fitting, in SMD's continuum of water at 25 °C, with SMD18's radii for Br and I and at least 2 Å for each metal. Elements past Kr have def2's scalar-relativistic core potentials, and there is no other relativity, no spin–orbit coupling and no counterpoise correction. The second continuum is C-PCM, with 1.2 times the van der Waals radii (1.32 Å for H, and at least 2.4 Å for metals) and no surface tensions. The values in a vacuum are on the same structures. There most ions with two or more negative charges don't bind their last electrons, which only the basis holds in. CCSD(T) is a composite estimate of its basis limit in a vacuum, with ωB97M-V's solvation energy added: Hartree–Fock in quadruple zeta, MP2's correlation extrapolated from triple and quadruple zeta (both by PySCF), and Psi4's DLPNO-CCSD(T) less its local MP2 in triple zeta, with its normal cut-offs, but for a tight one on pairs and looser ones on triples. The bases are jun-cc-pV(n+d)Z for H, B to F and Al to Cl, cc-pwCVnZ for the d block, and aug-cc-pwCVnZ less its highest diffuse shell for the heavier p block, with core potentials from Cu on. The d block's outer cores and the heavier p block's d shells are correlated, and other cores are frozen. On 14 small reactions of ours, the local approximation was 0.014 eV (0.6% of their mean size) from canonical CCSD(T) on average, and at most 0.04 eV (3%), and bound every complex a little too weakly.", "charges_and_bond_orders": "Charges, Wiberg's bond orders (both in intrinsic atomic orbitals) and frontier levels are ωB97M-V's in SMD. Atoms are numbered by their lines in that point's own structure, and angles are in degrees.", "free_energies": "A free energy adds to each method's energy the zero-point and thermal terms of a rigid rotor and harmonic oscillator, with Grimme's free-rotor entropy for soft modes, at 1 mol/L. Each state is the lowest arrangement that was found for it, with no symmetry number or entropy of conformers, so values are for one bond. Changes of conformer and of hydrogen bonds, the moves of protons away from an intermediate's centre or within the reactants' and products' complexes, and a metal's uptake of water are all taken to be fast.", "barriers_and_rates": "The barrier is the largest rise in free energy along the path, from the separate reactants, their complex, or any intermediate that is reached before that rise's top. B3LYP-D4, with estimated thermal terms, judges which minima off the path are so reached. But where such a minimum seemed deep enough to raise the barrier, and its way in lay within about 30 kJ/mol of that top, ωB97M-V at 25 °C settles it for all methods. Every method's barrier is along the path that is lowest by ωB97M-V, which needn't be its own lowest. Rates are Eyring's, with no tunnelling or recrossing. The continuum is that of pure water at 25 °C at every temperature, which is a rough stand-in for a hot or concentrated bath, and its own entropy is counted in the energy. Bringing molecules together costs a gas's entropy here, so a barrier from the separate reactants probably grows too fast with temperature, by roughly 15 kJ/mol in 100 K, and these rates give no reliable activation energy."}, "known_errors": "These calculations missed their check against measurements, in every method. On 31 measured rates of molecules in water, ωB97M-V's barriers are 13 kJ/mol (17%) off on average, which is over a hundredfold in rate. It orders 49 of 53 clearly different pairs of molecules' rates rightly, but its differences are about as far off as the measured ones are large. Against 19 etch rates of Si, Ge and their compounds, each taken as one site's barrier, it's 27 kJ/mol (30%) off, and orders only 16 of 21 clear pairs rightly, so it doesn't predict selectivities. Its 22 activation energies are 30 kJ/mol (51%) too low on average. No molecule tested an oxidation, fluoride's attack on Si, or any bond of Si or Ge but Si–O, and nothing tested HfO₂, ZrO₂, a low-k film or any III–V compound but AlN. In our own tests, three new searches in place of the one, with an earlier and less thorough way of following them up, moved 102 barriers by 4 kJ/mol (6%) on average, 13 of them by over 10, and by at most 26. Converging and vibrating the structures again in a triple-zeta basis on every atom moved 21 smaller cases' barriers by 1.2 kJ/mol (1.4%) on average, and by at most 4. The forces leave out the grid's response. Adding it, on a finer grid, moved 34 structures' free energies by 0.3 kJ/mol on average (0.4% of a typical barrier), and by at most 3.", "separate_reactants": {"about": "The zero of every level is the cluster alone at 1 mol/L, and the etchant together with its waters at 1 mol/L, each in the continuum.", "cluster": {"centre": "Si2", "centre's_charge": 0.14, "centre's_neighbours": [{"atoms": "Si2–Br5", "group": "Br, which leaves", "length_ang": 2.303, "bond_order": 0.86, "charge": -0.32, "hydrogen_bonds_accepted": 0}, {"atoms": "Si2–Si1", "group": "SiH₃", "length_ang": 2.346, "bond_order": 0.97, "charge": 0.42, "angle_from_the_leaving_atom": 106}, {"atoms": "Si2–Si3", "group": "SiH₃", "length_ang": 2.346, "bond_order": 0.97, "charge": 0.42, "angle_from_the_leaving_atom": 106}, {"atoms": "Si2–Si4", "group": "SiH₃", "length_ang": 2.346, "bond_order": 0.97, "charge": 0.42, "angle_from_the_leaving_atom": 106}], "highest_filled_eV": -9.547, "lowest_empty_eV": 0.407}, "etchant_with_its_waters": {"molecules": "HF + H₂O", "highest_filled_eV": -12.33}}, "mechanism": "associative: the centre takes a new group, and the bond breaks afterwards", "lowest_path_found": [{"point": "the reactants' complex", "molecules": "Si₄H₉Br + HF + H₂O", "free_energy_at_25_C_kJ_per_mol": {"ωB97M-V": 31.2, "PBE0-D3(BJ)": 33.9, "r²SCAN-D4": 33.4, "LC-ωPBE-D3(BJ)": 33.1, "CCSD(T)": 34.8, "ωB97M-V in C-PCM": 33.6}, "energy_without_thermal_terms_by_ωB97M-V_kJ_per_mol": -14.6, "centre": "Si2", "centre's_charge": 0.14, "centre's_neighbours": [{"atoms": "Si2–Br5", "group": "Br, which leaves", "length_ang": 2.325, "bond_order": 0.82, "charge": -0.35, "hydrogen_bonds_accepted": 0}, {"atoms": "Si2–Si1", "group": "SiH₃", "length_ang": 2.347, "bond_order": 0.98, "charge": 0.43, "angle_from_the_leaving_atom": 102}, {"atoms": "Si2–Si3", "group": "SiH₃", "length_ang": 2.347, "bond_order": 0.98, "charge": 0.43, "angle_from_the_leaving_atom": 103}, {"atoms": "Si2–Si4", "group": "SiH₃", "length_ang": 2.353, "bond_order": 0.97, "charge": 0.43, "angle_from_the_leaving_atom": 105}]}, {"point": "saddle 1", "what": "Between the two ends of its descents, Si2–F6 forms and H17 moves from F6 to O7.", "unstable_mode_per_cm": "239i", "that_mode_mostly_changes": ["F6–H17", "O7–H17", "Si2–F6"], "free_energy_at_25_C_kJ_per_mol": {"ωB97M-V": 35.0, "PBE0-D3(BJ)": 41.9, "r²SCAN-D4": 35.3, "LC-ωPBE-D3(BJ)": 41.6, "CCSD(T)": 50.3, "ωB97M-V in C-PCM": 43.9}, "energy_without_thermal_terms_by_ωB97M-V_kJ_per_mol": -8.7, "centre": "Si2", "centre's_charge": 0.25, "centre's_neighbours": [{"atoms": "Si2–Br5", "group": "Br, which leaves", "length_ang": 2.511, "bond_order": 0.56, "charge": -0.51, "hydrogen_bonds_accepted": 0}, {"atoms": "Si2–Si1", "group": "SiH₃", "length_ang": 2.339, "bond_order": 0.98, "charge": 0.44, "angle_from_the_leaving_atom": 91}, {"atoms": "Si2–Si3", "group": "SiH₃", "length_ang": 2.341, "bond_order": 0.98, "charge": 0.43, "angle_from_the_leaving_atom": 91}, {"atoms": "Si2–Si4", "group": "SiH₃", "length_ang": 2.34, "bond_order": 0.98, "charge": 0.43, "angle_from_the_leaving_atom": 91}, {"atoms": "Si2–F6", "group": "F", "length_ang": 2.116, "bond_order": 0.21, "charge": -0.56, "hydrogen_bonds_accepted": 1, "angle_from_the_leaving_atom": 179}], "other_changing_bonds": [{"atoms": "F6–H17", "length_ang": 1.158, "bond_order": 0.39}, {"atoms": "O7–H17", "length_ang": 1.189, "bond_order": 0.43}]}, {"point": "intermediate 1", "what": "an adduct", "molecules": "Si₄H₉BrF⁻ + H₃O⁺", "free_energy_at_25_C_kJ_per_mol": {"ωB97M-V": 30.9, "PBE0-D3(BJ)": 42.3, "r²SCAN-D4": 36.1, "LC-ωPBE-D3(BJ)": 41.3, "CCSD(T)": 46.7, "ωB97M-V in C-PCM": 45.7}, "energy_without_thermal_terms_by_ωB97M-V_kJ_per_mol": -21.6, "centre": "Si2", "centre's_charge": 0.39, "centre's_neighbours": [{"atoms": "Si2–Br5", "group": "Br, which leaves", "length_ang": 2.808, "bond_order": 0.31, "charge": -0.66, "hydrogen_bonds_accepted": 0}, {"atoms": "Si2–Si1", "group": "SiH₃", "length_ang": 2.34, "bond_order": 0.98, "charge": 0.4, "angle_from_the_leaving_atom": 82}, {"atoms": "Si2–Si3", "group": "SiH₃", "length_ang": 2.34, "bond_order": 0.98, "charge": 0.4, "angle_from_the_leaving_atom": 82}, {"atoms": "Si2–Si4", "group": "SiH₃", "length_ang": 2.339, "bond_order": 0.98, "charge": 0.42, "angle_from_the_leaving_atom": 82}, {"atoms": "Si2–F6", "group": "F", "length_ang": 1.791, "bond_order": 0.4, "charge": -0.58, "hydrogen_bonds_accepted": 1, "angle_from_the_leaving_atom": 180}]}, {"point": "held point 1", "what": "No clearly lower saddle was found for this part, in which Si2–Br5 breaks. So B3LYP-D4 held that bond at a series of lengths, and relaxed each structure from its neighbour, starting from an arrangement that the learned potential had searched for. This is that scan's highest point.", "scan's_lengths_ang": [2.83, 2.91, 3.06], "scan's_B3LYP-D4_energies_above_a_minimum_with_the_bond_whole_kJ_per_mol": [0.2, -3.6, -7.5], "free_energy_at_25_C_kJ_per_mol": {"ωB97M-V": 28.6, "PBE0-D3(BJ)": 37.5, "r²SCAN-D4": 32.8, "LC-ωPBE-D3(BJ)": 36.3, "CCSD(T)": 43.1, "ωB97M-V in C-PCM": 45.9}, "energy_without_thermal_terms_by_ωB97M-V_kJ_per_mol": -26.6, "note": "By ωB97M-V, with the thermal terms, it lies under a neighbouring minimum, and so is no barrier from that side.", "centre": "Si2", "centre's_charge": 0.47, "centre's_neighbours": [{"atoms": "Si2–Br5", "group": "Br, which leaves", "length_ang": 2.826, "bond_order": 0.24, "charge": -0.56, "hydrogen_bonds_accepted": 1}, {"atoms": "Si2–Si1", "group": "SiH₃", "length_ang": 2.349, "bond_order": 0.97, "charge": 0.39, "angle_from_the_leaving_atom": 80}, {"atoms": "Si2–Si3", "group": "SiH₃", "length_ang": 2.347, "bond_order": 0.97, "charge": 0.39, "angle_from_the_leaving_atom": 80}, {"atoms": "Si2–Si4", "group": "SiH₃", "length_ang": 2.347, "bond_order": 0.97, "charge": 0.39, "angle_from_the_leaving_atom": 80}, {"atoms": "Si2–F6", "group": "F", "length_ang": 1.706, "bond_order": 0.48, "charge": -0.65, "hydrogen_bonds_accepted": 0, "angle_from_the_leaving_atom": 180}]}, {"point": "the products' complex", "molecules": "Si₄H₉F + Br⁻ + H₃O⁺", "free_energy_at_25_C_kJ_per_mol": {"ωB97M-V": 21.6, "PBE0-D3(BJ)": 31.0, "r²SCAN-D4": 23.6, "LC-ωPBE-D3(BJ)": 29.8, "CCSD(T)": 35.4, "ωB97M-V in C-PCM": 35.4}, "energy_without_thermal_terms_by_ωB97M-V_kJ_per_mol": -32.2, "centre": "Si2", "centre's_charge": 0.51, "centre's_neighbours": [{"atoms": "Si2–Br5", "group": "Br, which leaves", "length_ang": 3.201, "bond_order": 0.12, "charge": -0.62, "hydrogen_bonds_accepted": 1}, {"atoms": "Si2–Si1", "group": "SiH₃", "length_ang": 2.353, "bond_order": 0.97, "charge": 0.39}, {"atoms": "Si2–Si3", "group": "SiH₃", "length_ang": 2.353, "bond_order": 0.97, "charge": 0.38}, {"atoms": "Si2–Si4", "group": "SiH₃", "length_ang": 2.353, "bond_order": 0.97, "charge": 0.39}, {"atoms": "Si2–F6", "group": "F", "length_ang": 1.677, "bond_order": 0.54, "charge": -0.62, "hydrogen_bonds_accepted": 0}]}], "barrier": {"at_25_C_kJ_per_mol": {"ωB97M-V": 35.0, "PBE0-D3(BJ)": 42.3, "r²SCAN-D4": 36.1, "LC-ωPBE-D3(BJ)": 41.6, "CCSD(T)": 50.3, "ωB97M-V in C-PCM": 45.9}, "range_over_the_methods_kJ_per_mol": 15.3, "that_range_as_percent_of_ωB97M-V's_barrier": 44, "by_ωB97M-V_it_runs": "from the separate reactants to saddle 1", "its_parts_by_ωB97M-V_kJ_per_mol": {"energy_in_a_vacuum": 32.9, "the_continuum": -41.6, "zero_point_energy": 1.1, "thermal_enthalpy": 0.4, "minus_T_times_entropy": 42.1}, "the_same_rise_by_the_structures'_B3LYP-D4_kJ_per_mol": 48.7}, "rates": [{"celsius": 25, "barrier_by_ωB97M-V_kJ_per_mol": 35.0, "log10_of_the_rate_per_second_with_1_mol_per_L_of_etchant": {"ωB97M-V": 6.7, "PBE0-D3(BJ)": 5.4, "r²SCAN-D4": 6.5, "LC-ωPBE-D3(BJ)": 5.5, "CCSD(T)": 4.0, "ωB97M-V in C-PCM": 4.8}, "log10_of_the_dilute_rate_constant_from_the_separate_reactants_by_ωB97M-V_L_per_mol_s": 6.7}, {"celsius": 80, "barrier_by_ωB97M-V_kJ_per_mol": 43.2, "log10_of_the_rate_per_second_with_1_mol_per_L_of_etchant": {"ωB97M-V": 6.5, "PBE0-D3(BJ)": 5.5, "r²SCAN-D4": 6.4, "LC-ωPBE-D3(BJ)": 5.5, "CCSD(T)": 4.2, "ωB97M-V in C-PCM": 4.8}}], "net_reaction": {"about": "That bond's reaction with the neutral reagent, between separate molecules in the continuum with no explicit water, each at 1 mol/L but for water, which is pure. Against eight measured equilibria, ωB97M-V's net reactions are 28 kJ/mol (109%) too favourable for the four in which HF replaces a borate's OH, and 6 (47%) off on average for the rest. Against the NBS tables (Wagman et al., J. Phys. Chem. Ref. Data 11, Suppl. 2, 1982), ωB97M-V in SMD hydrates a lone HF 14 kJ/mol (43%) too weakly, and a water 4 kJ/mol (16%) too strongly, which by itself makes the side with HF too high.", "smiles": "F + [SiH3][Si]([SiH3])([SiH3])Br >> Br + F[Si]([SiH3])([SiH3])[SiH3]", "free_energy_at_25_C_kJ_per_mol": {"ωB97M-V": -4.9, "PBE0-D3(BJ)": 5.1, "r²SCAN-D4": -7.2, "LC-ωPBE-D3(BJ)": -0.6, "CCSD(T)": -0.7, "ωB97M-V in C-PCM": -8.6}, "energy_without_thermal_terms_by_ωB97M-V_kJ_per_mol": 3.7}, "starts_in_the_search": 13634, "series": ["Si–Br, with H or SiH₃ on the centre, in which what changes is the number of SiH₃ groups on the centre", "Si(SiH₃)₃–Br with each etchant"], "structures_ang": {"the separate cluster": ["Si 1.921 -0.595 1.038", "Si -0.146 0.277 0.353", "Si -1.798 -1.371 0.111", "Si 0.032 1.670 -1.526", "Br -0.856 1.632 2.076", "H 1.742 -1.371 2.292", "H 2.877 0.517 1.278", "H 2.455 -1.486 -0.024", "H -1.923 -2.139 1.376", "H -3.098 -0.729 -0.208", "H -1.415 -2.291 -0.992", "H 0.496 0.867 -2.688", "H -1.294 2.265 -1.833", "H 1.008 2.754 -1.251"], "the reactants' complex": ["Si -1.390 -0.758 -1.686", "Si 0.603 0.275 -1.002", "Si 2.280 -1.197 -0.277", "Si 0.339 2.186 0.344", "Br 1.459 1.065 -3.014", "F -2.997 0.404 1.985", "O -0.702 -0.527 1.713", "H -2.359 0.288 -2.106", "H -1.991 -1.576 -0.604", "H -1.093 -1.633 -2.850", "H 3.531 -0.427 -0.053", "H 1.898 -1.883 0.983", "H 2.523 -2.214 -1.334", "H 0.924 1.960 1.690", "H 1.035 3.332 -0.294", "H -1.102 2.517 0.487", "H -2.093 0.033 1.891", "H -0.732 -1.496 1.647", "H -0.133 -0.346 2.480"], "saddle 1": ["Si 1.204 -2.479 0.371", "Si 0.099 -0.440 0.678", "Si 1.331 1.529 0.972", "Si -2.237 -0.346 0.589", "Br 0.031 -0.805 3.161", "F 0.180 -0.179 -1.420", "O -0.610 1.762 -2.477", "H 1.501 -2.770 -1.056", "H 2.485 -2.458 1.124", "H 0.358 -3.577 0.909", "H 0.572 2.460 1.845", "H 2.623 1.205 1.630", "H 1.617 2.220 -0.315", "H -2.798 -1.626 1.097", "H -2.751 -0.121 -0.789", "H -2.718 0.759 1.458", "H -0.201 0.775 -1.955", "H -0.735 1.616 -3.432", "H 0.048 2.476 -2.389"], "intermediate 1": ["Si 1.634 -1.343 -0.733", "Si -0.098 0.215 -0.510", "Si -2.123 -0.562 0.369", "Si -0.134 2.065 -1.941", "Br -1.046 -1.088 -2.809", "F 0.506 1.055 0.952", "O 0.916 0.036 3.168", "H 2.357 -1.169 -2.019", "H 1.119 -2.733 -0.650", "H 2.629 -1.170 0.368", "H -2.197 -2.044 0.319", "H -3.285 0.008 -0.360", "H -2.251 -0.159 1.802", "H 0.335 3.289 -1.227", "H -1.511 2.333 -2.429", "H 0.763 1.856 -3.106", "H 0.082 -0.354 3.499", "H 1.562 -0.694 3.064", "H 0.742 0.458 2.242"], "held point 1": ["Si 2.609 -1.374 0.508", "Si 0.831 0.125 0.839", "Si -1.173 -0.778 1.662", "Si 0.695 1.940 -0.643", "Br -0.073 -1.223 -1.475", "F 1.384 0.932 2.236", "O -2.752 0.223 -1.997", "H 3.640 -1.183 1.570", "H 3.274 -1.156 -0.803", "H 2.156 -2.789 0.577", "H -1.162 -2.264 1.623", "H -2.356 -0.297 0.900", "H -1.372 -0.371 3.085", "H 1.092 3.199 0.055", "H -0.687 2.141 -1.153", "H 1.605 1.770 -1.805", "H -2.569 1.167 -2.191", "H -1.849 -0.250 -1.809", "H -3.292 0.191 -1.178"], "the products' complex": ["Si -0.019 2.883 -0.685", "Si 0.210 1.060 0.784", "Si -1.785 -0.121 1.188", "Si 2.104 -0.281 0.397", "Br -0.418 -0.301 -2.044", "F 0.540 1.786 2.260", "O -0.377 -3.199 -1.180", "H 0.993 2.853 -1.771", "H 0.185 4.143 0.088", "H -1.375 2.943 -1.289", "H -1.628 -1.582 0.972", "H -2.905 0.375 0.349", "H -2.170 0.078 2.617", "H 2.845 0.138 -0.819", "H 1.758 -1.721 0.282", "H 3.028 -0.138 1.561", "H -1.079 -3.342 -0.511", "H -0.386 -2.180 -1.460", "H 0.479 -3.392 -0.742"]}, "run_times": ["search by a learned potential (OrbMol-v2) plus a model of solvation, 5 runs (5 to 19 atoms): 19 to 1,100 s each on 16 vCPUs (AMD EPYC, Intel Xeon).", "convergence of saddles, with the descents to their ends, by B3LYP-D4 in C-PCM water, in PySCF, 2 runs (19 atoms): 454 to 513 s each on 8 vCPUs (AMD EPYC).", "relaxation of the lowest candidates by B3LYP-D4 in C-PCM water, in PySCF, 4 runs (14 to 19 atoms): 30 to 405 s each on 8 vCPUs (AMD EPYC, Intel Xeon).", "vibrations by B3LYP-D4 in C-PCM water, in PySCF, 8 runs (14 to 19 atoms): 146 to 433 s each on 16 vCPUs (AMD EPYC, Intel Xeon).", "def2-TZVPD single points in PySCF, in four functionals in SMD water, and in ωB97M-V also in C-PCM and a vacuum, 11 runs (2 to 19 atoms): 11 to 416 s each on 4 vCPUs (AMD EPYC, Intel Xeon).", "relaxed scan of a bond by B3LYP-D4 in C-PCM water, in PySCF (19 atoms): 154 s on 8 vCPUs (Intel Xeon).", "search by a learned potential (OrbMol-v2) plus a model of solvation, 3 runs (2 to 5 atoms): 11 to 243 s each on 4 vCPUs (AMD EPYC).", "relaxation of the lowest candidates by B3LYP-D4 in C-PCM water, in PySCF, 4 runs (2 to 14 atoms): 12 to 28 s each on 4 vCPUs (AMD EPYC).", "vibrations by B3LYP-D4 in C-PCM water, in PySCF, 3 runs (2 to 5 atoms): 7 to 16 s each on 4 vCPUs (AMD EPYC)."]}